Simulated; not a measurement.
{"formula": "Mn(AsF6)2", "space_group": "I-42d", "property": "infrared spectrum", "method": {"name": "r²SCAN+U (U = 1.7 eV on Mn), from the harmonic vibrations at Γ and the Born charges, with those charges from Berry phases, and with the electronic permittivity in HSE06", "program": "dft", "known_error": "In our tests of r²SCAN on 200 measured infrared and Raman lines of 41 crystals, half of the frequencies were within 1.6% and nine in ten within 7%, soft ones worst, but no intensity was compared with a measurement; none of those tests was on a magnet."}, "notes": ["In our tests HSE06's electronic permittivity was 5% below the measured one in MnO, and 7 to 25% below PBEsol+U's in four oxides.", "By symmetry, the optical modes are 10A1 + 11B1, seen in Raman spectra alone; 10B2 + 23E, seen in both Raman and infrared spectra; and 10A2, seen in neither.", "Only a few kinds of bond are examined in naming a mode's motion, so it may also stretch others.", "The lines are at their harmonic, transverse frequencies. Stability away from Γ wasn't calculated. Intensities are areas, averaged over directions and for a mole of the formula as it's written. A relative one has the largest as 100, and is null where symmetry forbids the line. Brackets give the direction of the field that is absorbed. Only the main shares of the kinetic energy are given.", "The remaining notes are on the crystal's structure and ground state.", "In our tests on five chlorides and bromides, the gap in r²SCAN with a U was up to 1.5 eV too narrow. We have tested no fluoride, whose gap may be several eV too narrow.", "r²SCAN+U can choose the wrong magnetic order, or give one to a crystal that really has none."], "caution": "Some of these results are doubtful; see the notes after them.", "values": {"infrared_active_lines": 33, "strongest_line_cm-1": 595, "its_intensity_km_per_mol": 791, "total_intensity_km_per_mol": 3277, "highest_polar_longitudinal_frequency_cm-1": 778, "lines": [{"frequency_cm-1": 35, "symmetry": "E (⊥ c)", "relative_intensity": 0, "raman_active": true, "kinetic_energy": "F 75%, As 25%", "motion": "shifts AsF₆ groups"}, {"frequency_cm-1": 47, "symmetry": "E (⊥ c)", "relative_intensity": 0, "raman_active": true, "kinetic_energy": "F 52%, As 40%", "motion": "shifts AsF₆ groups"}, {"frequency_cm-1": 63, "symmetry": "E (⊥ c)", "relative_intensity": 0, "raman_active": true, "kinetic_energy": "F 98%", "motion": "turns AsF₆ groups"}, {"frequency_cm-1": 75, "symmetry": "E (⊥ c)", "relative_intensity": 0, "raman_active": true, "kinetic_energy": "F 69%, As 22%"}, {"frequency_cm-1": 76, "symmetry": "B1", "relative_intensity": null, "raman_active": true, "kinetic_energy": "F 92%", "motion": "turns AsF₆ groups"}, {"frequency_cm-1": 77, "symmetry": "E (⊥ c)", "relative_intensity": 0, "raman_active": true, "kinetic_energy": "F 61%, As 27%", "motion": "shifts AsF₆ groups"}, {"frequency_cm-1": 90, "symmetry": "A1", "relative_intensity": null, "raman_active": true, "kinetic_energy": "F 70%, As 30%", "motion": "shifts AsF₆ groups"}, {"frequency_cm-1": 94, "symmetry": "A1", "relative_intensity": null, "raman_active": true, "kinetic_energy": "F 91%", "motion": "turns AsF₆ groups"}, {"frequency_cm-1": 101, "symmetry": "A2", "relative_intensity": null, "raman_active": false, "kinetic_energy": "F 71%, As 29%", "motion": "shifts AsF₆ groups"}, {"frequency_cm-1": 103, "symmetry": "B2 (∥ c)", "relative_intensity": 2, "raman_active": true, "kinetic_energy": "F 95%", "motion": "turns AsF₆ groups"}, {"frequency_cm-1": 107, "symmetry": "B1", "relative_intensity": null, "raman_active": true, "kinetic_energy": "F 47%, As 36%, Mn 17%", "motion": "shifts AsF₆ groups"}, {"frequency_cm-1": 113, "symmetry": "E (⊥ c)", "relative_intensity": 3, "raman_active": true, "kinetic_energy": "F 84%", "motion": "turns AsF₆ groups"}, {"frequency_cm-1": 117, "symmetry": "E (⊥ c)", "relative_intensity": 0, "raman_active": true, "kinetic_energy": "F 85%", "motion": "turns AsF₆ groups"}, {"frequency_cm-1": 127, "symmetry": "A2", "relative_intensity": null, "raman_active": false, "kinetic_energy": "F 88%", "motion": "turns AsF₆ groups"}, {"frequency_cm-1": 161, "symmetry": "B2 (∥ c)", "relative_intensity": 27, "raman_active": true, "kinetic_energy": "Mn 80%, F 18%", "motion": "stretches Mn–F"}, {"frequency_cm-1": 171, "symmetry": "B1", "relative_intensity": null, "raman_active": true, "kinetic_energy": "Mn 71%, F 25%", "motion": "stretches Mn–F"}, {"frequency_cm-1": 177, "symmetry": "E (⊥ c)", "relative_intensity": 1, "raman_active": true, "kinetic_energy": "Mn 49%, F 46%"}, {"frequency_cm-1": 185, "symmetry": "E (⊥ c)", "relative_intensity": 25, "raman_active": true, "kinetic_energy": "Mn 52%, F 45%"}, {"frequency_cm-1": 221, "symmetry": "A2", "relative_intensity": null, "raman_active": false, "kinetic_energy": "F 100%", "motion": "bends AsF₆ groups"}, {"frequency_cm-1": 225, "symmetry": "B1", "relative_intensity": null, "raman_active": true, "kinetic_energy": "F 100%", "motion": "bends AsF₆ groups"}, {"frequency_cm-1": 226, "symmetry": "B2 (∥ c)", "relative_intensity": 0, "raman_active": true, "kinetic_energy": "F 100%", "motion": "bends AsF₆ groups"}, {"frequency_cm-1": 230, "symmetry": "A1", "relative_intensity": null, "raman_active": true, "kinetic_energy": "F 100%", "motion": "bends AsF₆ groups"}, {"frequency_cm-1": 245, "symmetry": "E (⊥ c)", "relative_intensity": 17, "raman_active": true, "kinetic_energy": "F 91%", "motion": "bends AsF₆ groups"}, {"frequency_cm-1": 250, "symmetry": "A2", "relative_intensity": null, "raman_active": false, "kinetic_energy": "F 100%", "motion": "bends AsF₆ groups"}, {"frequency_cm-1": 255, "symmetry": "B2 (∥ c)", "relative_intensity": 0, "raman_active": true, "kinetic_energy": "F 99%", "motion": "bends AsF₆ groups"}, {"frequency_cm-1": 262, "symmetry": "B1", "relative_intensity": null, "raman_active": true, "kinetic_energy": "F 97%", "motion": "bends AsF₆ groups"}, {"frequency_cm-1": 264, "symmetry": "E (⊥ c)", "relative_intensity": 0, "raman_active": true, "kinetic_energy": "F 93%", "motion": "bends AsF₆ groups"}, {"frequency_cm-1": 268, "symmetry": "A1", "relative_intensity": null, "raman_active": true, "kinetic_energy": "F 100%", "motion": "bends AsF₆ groups"}, {"frequency_cm-1": 340, "symmetry": "E (⊥ c)", "relative_intensity": 1, "raman_active": true, "kinetic_energy": "F 99%", "motion": "bends AsF₆ groups"}, {"frequency_cm-1": 340, "symmetry": "A2", "relative_intensity": null, "raman_active": false, "kinetic_energy": "F 98%", "motion": "bends AsF₆ groups"}, {"frequency_cm-1": 344, "symmetry": "B2 (∥ c)", "relative_intensity": 0, "raman_active": true, "kinetic_energy": "F 99%", "motion": "bends AsF₆ groups"}, {"frequency_cm-1": 348, "symmetry": "A1", "relative_intensity": null, "raman_active": true, "kinetic_energy": "F 100%", "motion": "bends AsF₆ groups"}, {"frequency_cm-1": 355, "symmetry": "E (⊥ c)", "relative_intensity": 0, "raman_active": true, "kinetic_energy": "F 95%", "motion": "bends AsF₆ groups"}, {"frequency_cm-1": 356, "symmetry": "B1", "relative_intensity": null, "raman_active": true, "kinetic_energy": "F 100%", "motion": "bends AsF₆ groups"}, {"frequency_cm-1": 361, "symmetry": "B2 (∥ c)", "relative_intensity": 19, "raman_active": true, "kinetic_energy": "F 72%, As 27%", "motion": "bends AsF₆ groups"}, {"frequency_cm-1": 365, "symmetry": "A2", "relative_intensity": null, "raman_active": false, "kinetic_energy": "F 84%, As 16%", "motion": "bends AsF₆ groups"}, {"frequency_cm-1": 367, "symmetry": "A1", "relative_intensity": null, "raman_active": true, "kinetic_energy": "F 77%, As 23%", "motion": "bends AsF₆ groups"}, {"frequency_cm-1": 371, "symmetry": "E (⊥ c)", "relative_intensity": 49, "raman_active": true, "kinetic_energy": "F 61%, As 37%", "motion": "bends AsF₆ groups"}, {"frequency_cm-1": 379, "symmetry": "B1", "relative_intensity": null, "raman_active": true, "kinetic_energy": "F 92%", "motion": "bends AsF₆ groups"}, {"frequency_cm-1": 385, "symmetry": "E (⊥ c)", "relative_intensity": 2, "raman_active": true, "kinetic_energy": "F 75%, As 24%", "motion": "bends AsF₆ groups"}, {"frequency_cm-1": 395, "symmetry": "A1", "relative_intensity": null, "raman_active": true, "kinetic_energy": "F 91%", "motion": "bends AsF₆ groups"}, {"frequency_cm-1": 403, "symmetry": "B2 (∥ c)", "relative_intensity": 20, "raman_active": true, "kinetic_energy": "F 92%", "motion": "bends AsF₆ groups"}, {"frequency_cm-1": 403, "symmetry": "E (⊥ c)", "relative_intensity": 2, "raman_active": true, "kinetic_energy": "F 63%, As 32%", "motion": "bends AsF₆ groups"}, {"frequency_cm-1": 408, "symmetry": "B1", "relative_intensity": null, "raman_active": true, "kinetic_energy": "F 80%, As 19%", "motion": "bends AsF₆ groups"}, {"frequency_cm-1": 414, "symmetry": "E (⊥ c)", "relative_intensity": 4, "raman_active": true, "kinetic_energy": "F 63%, As 30%", "motion": "bends AsF₆ groups"}, {"frequency_cm-1": 418, "symmetry": "A2", "relative_intensity": null, "raman_active": false, "kinetic_energy": "F 90%", "motion": "bends AsF₆ groups"}, {"frequency_cm-1": 527, "symmetry": "B1", "relative_intensity": null, "raman_active": true, "kinetic_energy": "F 100%", "motion": "stretches As–F antisymmetrically"}, {"frequency_cm-1": 528, "symmetry": "B2 (∥ c)", "relative_intensity": 2, "raman_active": true, "kinetic_energy": "F 100%", "motion": "stretches As–F antisymmetrically"}, {"frequency_cm-1": 542, "symmetry": "A1", "relative_intensity": null, "raman_active": true, "kinetic_energy": "F 100%", "motion": "stretches As–F antisymmetrically"}, {"frequency_cm-1": 552, "symmetry": "E (⊥ c)", "relative_intensity": 0, "raman_active": true, "kinetic_energy": "F 95%", "motion": "stretches As–F antisymmetrically"}, {"frequency_cm-1": 556, "symmetry": "E (⊥ c)", "relative_intensity": 33, "raman_active": true, "kinetic_energy": "F 95%", "motion": "stretches As–F antisymmetrically"}, {"frequency_cm-1": 580, "symmetry": "A2", "relative_intensity": null, "raman_active": false, "kinetic_energy": "F 100%", "motion": "stretches As–F antisymmetrically"}, {"frequency_cm-1": 595, "symmetry": "E (⊥ c)", "relative_intensity": 100, "raman_active": true, "kinetic_energy": "F 80%, As 20%", "motion": "stretches As–F antisymmetrically"}, {"frequency_cm-1": 602, "symmetry": "E (⊥ c)", "relative_intensity": 2, "raman_active": true, "kinetic_energy": "F 75%, As 25%", "motion": "stretches As–F antisymmetrically"}, {"frequency_cm-1": 649, "symmetry": "B2 (∥ c)", "relative_intensity": 21, "raman_active": true, "kinetic_energy": "F 93%", "motion": "stretches As–F"}, {"frequency_cm-1": 652, "symmetry": "A2", "relative_intensity": null, "raman_active": false, "kinetic_energy": "F 94%", "motion": "stretches As–F"}, {"frequency_cm-1": 654, "symmetry": "B1", "relative_intensity": null, "raman_active": true, "kinetic_energy": "F 94%", "motion": "stretches As–F"}, {"frequency_cm-1": 659, "symmetry": "A1", "relative_intensity": null, "raman_active": true, "kinetic_energy": "F 95%", "motion": "stretches As–F"}, {"frequency_cm-1": 741, "symmetry": "B2 (∥ c)", "relative_intensity": 44, "raman_active": true, "kinetic_energy": "F 80%, As 20%", "motion": "stretches As–F antisymmetrically"}, {"frequency_cm-1": 747, "symmetry": "E (⊥ c)", "relative_intensity": 38, "raman_active": true, "kinetic_energy": "F 72%, As 27%", "motion": "stretches As–F antisymmetrically"}, {"frequency_cm-1": 751, "symmetry": "A2", "relative_intensity": null, "raman_active": false, "kinetic_energy": "F 76%, As 24%", "motion": "stretches As–F antisymmetrically"}, {"frequency_cm-1": 752, "symmetry": "A1", "relative_intensity": null, "raman_active": true, "kinetic_energy": "F 78%, As 22%", "motion": "stretches As–F antisymmetrically"}, {"frequency_cm-1": 755, "symmetry": "E (⊥ c)", "relative_intensity": 0, "raman_active": true, "kinetic_energy": "F 74%, As 26%", "motion": "stretches As–F antisymmetrically"}, {"frequency_cm-1": 764, "symmetry": "B1", "relative_intensity": null, "raman_active": true, "kinetic_energy": "F 74%, As 25%", "motion": "stretches As–F antisymmetrically"}]}, "structure": {"cell": {"a": 7.496, "c": 15.316}, "sites": [["Mn", "4a", 0, 0, 0], ["As", "8c", 0, 0, 0.2185], ["F", "16e", 0.0405, 0.1514, 0.8672], ["F", "16e", 0.0445, 0.1605, 0.7068], ["F", "16e", 0.0634, 0.2287, 0.2158]], "relaxed_in": "r²SCAN+U (U = 1.7 eV on Mn)", "starting_structure": "a measured one from the Crystallography Open Database"}, "ground_state": {"method": "r²SCAN+U", "program": "dft", "energy_above_hull_meV_per_atom": 0, "magnetic_order": "antiferromagnetic", "kind_of_order_is_decided_in_this_method": false}, "notes_on_the_results": {"notes": ["The Born charges, as means over directions and each element's atoms, are 2.47 for Mn, 3.94 for As and −0.86 for F. A line's dipole needn't follow from the mean Born charges, since their principal values run from 3.22 to 4.64 for As and from −1.86 to −0.51 for F.", "The stiffness against its softest strain is too small, or too uncertain, to tell whether the structure is mechanically stable.", "The remaining notes are on the crystal's structure and ground state.", "The magnetic order is undecided, since the lowest states are too close to rank with confidence.", "The gap depends on the order: in r²SCAN+U and on the same k-points, another state, with a net moment of 5.0 μB per formula unit, has a gap that is 0.16 eV narrower."]}, "run_times": {"this_property": ["r²SCAN+U finite-difference Γ-point phonons with their ground state (30 atoms, 3×3×3 k-mesh, spin-polarised): 41 min on 16 vCPUs (AMD EPYC).", "r²SCAN+U single point with Berry-phase polarisation (30 atoms, 3×3×3 k-mesh, spin-polarised): 5.5 min on 4 vCPUs (AMD EPYC).", "r²SCAN+U single point with Berry-phase polarisation, 23 runs (30 atoms, 3×3×3 k-mesh, spin-polarised): 95 s to 2.9 min each on 16 vCPUs (AMD EPYC), summing to 46 min.", "HSE06 single point (30 atoms, 9 k-points, spin-polarised): 54 s on 16 vCPUs (AMD EPYC).", "HSE06 DFPT permittivity and Born charges with their ground state (30 atoms, 9 k-points, spin-polarised): 11 min on 32 vCPUs (AMD EPYC).", "Together these used 30 vCPU-hours."]}}